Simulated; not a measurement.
{"formula": "FeGe3", "space_group": "P-1", "property": "Bader charges", "method": {"name": "r²SCAN, with Bader's analysis of the density", "program": "our DFT code", "known_error": "In our tests on over 100 crystals, our DFT code's and VASP's mean charges of an element differed by 0.01 e in the median, and by about 0.3 e at most, in perchlorates, where our DFT code's match a calculation with all the electrons."}, "notes": ["Sites are numbered by element in the order of the structure's list, and are given only where an element's atoms differ by 0.05 e or more.", "A Bader charge is not an oxidation state: in a salt it's usually smaller, and in an alloy it also counts how the atoms share the space.", "Our own script averages the atoms' charges, and gives any maximum of the density on a bond between two like atoms of a non-metal or metalloid to those atoms.", "Electrons between the atoms, as in an electride, count as an atom's unless the density has a maximum there.", "The remaining notes are on the crystal's structure and ground state.", "r²SCAN puts the magnetic metals Cr, Fe and Co too low in energy beside many of their compounds, so one that has been made can seem unstable, most of all where that element is among its competing phases.", "r²SCAN can give a metal moments that are too large, or that the real one lacks, and can choose the wrong order."], "caution": "The crystal's structure or ground state is in some doubt; see the notes after the results.", "structure": {"cell": {"a": 4.669, "b": 4.696, "c": 6.341, "alpha": 83.57, "beta": 69.07, "gamma": 77.72}, "sites": [["Fe", "2i", 0.0258, 0.1053, 0.1797], ["Ge", "2i", 0.1462, 0.3629, 0.7851], ["Ge", "2i", 0.2779, 0.8314, 0.4294], ["Ge", "2i", 0.4645, 0.7647, 0.9118]], "relaxed_in": "r²SCAN", "starting_structure": "a calculated one from the Alexandria database"}, "values": {"mean_charges_e": {"Fe": -0.07, "Ge": 0.02}, "charges_of_unlike_sites_e": {"Ge1": 0.04, "Ge2": 0.04, "Ge3": -0.01}, "mean_basin_volumes_Å3": {"Fe": 11.7, "Ge": 17.2}}, "ground_state": {"method": "r²SCAN", "program": "our DFT code", "energy_above_hull_meV_per_atom": 277, "magnetic_order": "antiferromagnetic"}, "notes_on_the_results": {"notes": ["The remaining notes are on the crystal's structure and ground state.", "Against the structure on which the magnetic orders were first compared, the lowest one's relaxation strains the crystal by up to 1.5%."]}, "run_times": {"this_property": ["Our DFT code, r²SCAN single point with Bader charges (16 atoms, 432 k-points, spin-polarised): 3.4 min on 16 vCPUs (AMD EPYC)."]}}